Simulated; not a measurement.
{"formula": "Rb2ScSe3", "space_group": "Cmcm", "property": "Bader charges", "method": {"name": "r²SCAN+rVV10, with Bader's analysis of the density", "program": "our DFT code", "known_error": "In our tests on over 100 crystals, our DFT code's and VASP's mean charges of an element differed by 0.01 e in the median, and by about 0.3 e at most, in perchlorates, where our DFT code's match a calculation with all the electrons."}, "notes": ["Sites are numbered by element in the order of the structure's list, and are given only where an element's atoms differ by 0.05 e or more.", "A Bader charge is not an oxidation state: in a salt it's usually smaller, and in an alloy it also counts how the atoms share the space.", "Our own script averages the atoms' charges, and gives any maximum of the density on a bond between two like atoms of a non-metal or metalloid to those atoms.", "Electrons between the atoms, as in an electride, count as an atom's unless the density has a maximum there."], "structure": {"cell": {"a": 13.11, "b": 9.753, "c": 6.078}, "sites": [["Rb", "8g", 0.1455, 0.1595, 0.25], ["Sc", "4c", 0, 0.6031, 0.25], ["Se", "4c", 0, 0.8558, 0.25], ["Se", "8e", 0.352, 0, 0]], "relaxed_in": "r²SCAN+rVV10", "starting_structure": "a calculated one from the Alexandria database"}, "values": {"mean_charges_e": {"Rb": 0.81, "Sc": 1.72, "Se": -1.11}, "charges_of_unlike_sites_e": {"Se1": -1.32, "Se2": -1.01}, "mean_basin_volumes_Å3": {"Rb": 29.6, "Sc": 11.5, "Se": 41.2}}, "ground_state": {"method": "r²SCAN+rVV10", "program": "our DFT code", "energy_above_hull_meV_per_atom": 76, "magnetic_order": "none"}, "run_times": {"this_property": ["Our DFT code, r²SCAN+rVV10 single point with Bader charges (12 atoms, 240 k-points): 16 s on 16 vCPUs (Intel Xeon)."]}}